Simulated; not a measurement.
{"formula": "Fe21Al2B6", "space_group": "Fm-3m", "property": "orbital make-up of the electronic states", "method": {"name": "r²SCAN, with Löwdin's projections of the states", "program": "our DFT code", "known_error": "In our tests on 61 crystals, our DFT code and VASP agreed within 0.05 eV on a centre and 1 point on a share nine times in ten, but another choice of orbitals often changes a share by 10 to 60% of itself, and typically moves a centre by 0.1 eV, or by 0.3 for an early metal's d and 0.7 for a metal's p."}, "notes": ["Our DFT code projects the states on free atoms' orbitals, made orthogonal by Löwdin's method, and our own script averages over energy, so counts and shares are approximate.", "A shell's centre is the mean energy of the middle 80% of its filled states, over all its element's atoms, and its marks are the means around their 10% and 90% points. Its count includes its share of the bonds, so a formally empty shell has one too.", "Energies are from the Fermi level, and states are counted down to −12 eV, or −17 for Al 3p and B 2p. A shell may have gaps between its marks, so its centre is a mean and needn't be a level. Weight in a distant band can pull a mark far out, and the centre too.", "Densities of states are of both spins, and are converged to about 5%, except beside narrow peaks and in dips. Those at the Fermi level are averaged over about 0.1 eV, so beside a steep edge they take in its tail.", "The rest of the states lies in shells that aren't named, such as most elements' outer s, or in no orbital, as between the atoms. Most metals' empty p shells aren't projected on, so their neighbours' counts and shares take in part of that weight.", "The remaining notes are on the crystal's structure and ground state.", "r²SCAN puts the magnetic metals Cr, Fe and Co too low in energy beside many of their compounds, so one that has been made can seem unstable, most of all where that element is among its competing phases.", "r²SCAN can give a metal moments that are too large, or that the real one lacks, and can choose the wrong order."], "structure": {"cell": {"a": 10.677}, "sites": [["Fe", "4a", 0, 0, 0], ["Fe", "32f", 0.385, 0.385, 0.385], ["Fe", "48h", 0, 0.1724, 0.1724], ["Al", "8c", 0.25, 0.25, 0.25], ["B", "24e", 0.275, 0, 0]], "relaxed_in": "r²SCAN", "starting_structure": "a calculated one from the Alexandria database"}, "values": {"filled_shells": {"Fe 3d": {"electrons_per_atom": 6.7, "centre_eV": -2.78, "lower_mark_eV": -5.1, "upper_mark_eV": -1.0}, "Al 3p": {"electrons_per_atom": 2.6, "centre_eV": -3.7, "lower_mark_eV": -6.6, "upper_mark_eV": -1.0}, "B 2p": {"electrons_per_atom": 2.9, "centre_eV": -4.39, "lower_mark_eV": -6.6, "upper_mark_eV": -1.6}}, "states_at_the_fermi_level_per_eV_per_atom": 0.6, "mean_states_per_eV_per_atom_in_ranges_from_the_fermi_level": {"−1.5 to 0 eV": 0.79, "−0.3 to 0 eV": 0.54, "0 to 0.3 eV": 0.52, "0 to 1.5 eV": 0.67}, "shares_at_the_fermi_level_percent": {"Fe 3d": 75, "B 2p": 10, "Al 3p": 3, "the rest": 12}, "states_at_the_fermi_level_per_eV_per_atom_of_its_element": {"Fe 3d": 0.62, "Al 3p": 0.3, "B 2p": 0.28}}, "ground_state": {"method": "r²SCAN", "program": "our DFT code", "energy_above_hull_meV_per_atom": 44, "magnetic_order": "ferromagnetic"}, "notes_on_the_results": {"notes": ["Within 1.5 eV of the Fermi level the density of states, per eV and atom and averaged over about 0.1 eV, is highest (1.55) at the lower end of that range. Within 1.5 eV of the Fermi level it is lowest (0.48) at +0.15 eV."]}, "run_times": {"this_property": ["Our DFT code, r²SCAN single point with density of states (29 atoms, 6×6×6 k-mesh, 11×11×11 k-mesh for the density of states, spin-polarised): 77 s on 16 vCPUs (AMD EPYC)."]}}